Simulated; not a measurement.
{"formula": "TaMnB4", "space_group": "P6/mmm", "property": "magnetic moments under pressure", "method": {"name": "r²SCAN, from cells of slightly less and more volume with the shape and atoms relaxed, at 0 K", "program": "dft", "known_error": "In our tests of r²SCAN on three strongly magnetic metals, the net moment's fall with pressure was within 12% of the measured one in two of them, but three times too small in YFe₂, and in 29 crystals whose d ln m/d ln V was 1 or more, another meta-GGA found no magnetic order in half, and typically differed by a factor of two in the rest."}, "notes": ["The values leave out spin–orbit coupling.", "The remaining notes are on the crystal's structure and ground state.", "r²SCAN can give a metal moments that are too large, or that the real one lacks, and can choose the wrong order."], "caution": "Some of these results are doubtful; see the notes after them.", "structure": {"cell": {"a": 3.032, "c": 6.452}, "sites": [["Ta", "1a", 0, 0, 0], ["Mn", "1b", 0, 0, 0.5], ["B", "4h", "1/3", "2/3", 0.261]], "relaxed_in": "r²SCAN", "starting_structure": "a calculated one from the Open Quantum Materials Database"}, "values": {"log_moment_slope_with_log_volume": 2.16, "hydrostatic_bulk_modulus_GPa": 186}, "ground_state": {"method": "r²SCAN", "program": "dft", "energy_above_hull_meV_per_atom": 50, "magnetic_order": "ferromagnetic"}, "notes_on_the_results": {"notes": ["With 2% less and more volume (steps of 0.02 in ln V), and the shape and atoms relaxed, in the same magnetic order, the pressure changes by +4.15 and −3.28 GPa, which is a bulk modulus of 186 GPa. Each 1% of volume changes a by 0.16% and c by 0.67%.", "The integral of the spin density's size, which is 0.58 μB per atom, changes by −4.04% when squeezed and by +4.62% when stretched, so d ln m/d ln V is 2.16. The net moment changes by −0.150 and +0.182 μB per formula unit.", "Its elastic constants give a hydrostatic bulk modulus of 176 GPa instead, so the modulus and any slopes are rough."]}, "run_times": {"this_property": ["r²SCAN relaxation in a fixed cell, 5 runs (6 atoms, 2,048 k-points, spin-polarised): from 6 s to 11 s (both of those: 3 steps) on 16 vCPUs, summing to 38 s."]}}